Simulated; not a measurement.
{"formula": "Cs4Cu3F10", "space_group": "C2", "property": "infrared spectrum", "method": {"name": "r²SCAN, from the harmonic vibrations at Γ and the Born charges, with those charges from Berry phases, and with the electronic permittivity in HSE06", "program": "dft", "known_error": "In our tests of r²SCAN on 200 measured infrared and Raman lines of 41 crystals, half of the frequencies were within 1.6% and nine in ten within 7%, soft ones worst, but no intensity was compared with a measurement; none of those tests was on a magnet."}, "notes": ["In our tests HSE06's electronic permittivity was 5% below the measured one in MnO, and 7 to 25% below PBEsol+U's in four oxides.", "By symmetry, the optical modes are 24A + 24B, seen in both Raman and infrared spectra.", "Only a few kinds of bond are examined in naming a mode's motion, so it may also stretch others.", "The magnetic order has less symmetry than the atoms, and the modes are averaged over its domains, so any splitting that it causes is left out.", "The lines are at their harmonic, transverse frequencies. Stability away from Γ wasn't calculated. Intensities are areas, averaged over directions and for a mole of the formula as it's written. A relative one has the largest as 100. Brackets give the direction of the field that is absorbed. Only the main shares of the kinetic energy are given.", "The remaining notes are on the crystal's structure and ground state.", "r²SCAN can choose the wrong magnetic order, or give one to a crystal that really has none."], "caution": "The crystal's structure or ground state is in some doubt; see the notes after the results.", "structure": {"cell": {"a": 14.046, "b": 6.253, "c": 7.945, "beta": 116.68}, "sites": [["Cs", "4c", 0.0363, 0, 0.2893], ["Cs", "4c", 0.1874, 0.5049, 0.7834], ["Cu", "2a", 0, 0.4775, 0], ["Cu", "4c", 0.1956, 0.5057, 0.312], ["F", "4c", 0.0637, 0.4999, 0.3282], ["F", "4c", 0.1059, 0.2668, 0.047], ["F", "4c", 0.1129, 0.6893, 0.0776], ["F", "4c", 0.1815, 0.0107, 0.7247], ["F", "4c", 0.2491, 0.7821, 0.5043]], "relaxed_in": "r²SCAN", "starting_structure": "a measured one from the Crystallography Open Database"}, "values": {"infrared_active_lines": 48, "strongest_line_cm-1": 460, "its_intensity_km_per_mol": 577, "total_intensity_km_per_mol": 2777, "highest_polar_longitudinal_frequency_cm-1": 519, "lines": [{"frequency_cm-1": 47, "symmetry": "B (⊥ b)", "relative_intensity": 2, "raman_active": true, "kinetic_energy": "Cs 91%"}, {"frequency_cm-1": 49, "symmetry": "A (∥ b)", "relative_intensity": 0, "raman_active": true, "kinetic_energy": "Cs 98%"}, {"frequency_cm-1": 54, "symmetry": "B (⊥ b)", "relative_intensity": 2, "raman_active": true, "kinetic_energy": "Cs 87%"}, {"frequency_cm-1": 57, "symmetry": "A (∥ b)", "relative_intensity": 0, "raman_active": true, "kinetic_energy": "Cs 97%"}, {"frequency_cm-1": 65, "symmetry": "B (⊥ b)", "relative_intensity": 0, "raman_active": true, "kinetic_energy": "Cs 93%"}, {"frequency_cm-1": 65, "symmetry": "A (∥ b)", "relative_intensity": 1, "raman_active": true, "kinetic_energy": "Cs 90%"}, {"frequency_cm-1": 68, "symmetry": "B (⊥ b)", "relative_intensity": 2, "raman_active": true, "kinetic_energy": "Cs 77%"}, {"frequency_cm-1": 70, "symmetry": "A (∥ b)", "relative_intensity": 2, "raman_active": true, "kinetic_energy": "Cs 88%"}, {"frequency_cm-1": 77, "symmetry": "A (∥ b)", "relative_intensity": 0, "raman_active": true, "kinetic_energy": "Cs 83%"}, {"frequency_cm-1": 79, "symmetry": "B (⊥ b)", "relative_intensity": 6, "raman_active": true, "kinetic_energy": "Cs 48%, F 30%, Cu 22%"}, {"frequency_cm-1": 92, "symmetry": "B (⊥ b)", "relative_intensity": 18, "raman_active": true, "kinetic_energy": "Cs 48%, F 27%, Cu 25%"}, {"frequency_cm-1": 92, "symmetry": "A (∥ b)", "relative_intensity": 10, "raman_active": true, "kinetic_energy": "F 42%, Cu 35%, Cs 23%"}, {"frequency_cm-1": 97, "symmetry": "B (⊥ b)", "relative_intensity": 7, "raman_active": true, "kinetic_energy": "F 45%, Cu 28%, Cs 27%"}, {"frequency_cm-1": 99, "symmetry": "A (∥ b)", "relative_intensity": 8, "raman_active": true, "kinetic_energy": "F 37%, Cs 37%, Cu 26%"}, {"frequency_cm-1": 104, "symmetry": "A (∥ b)", "relative_intensity": 0, "raman_active": true, "kinetic_energy": "F 80%"}, {"frequency_cm-1": 116, "symmetry": "B (⊥ b)", "relative_intensity": 0, "raman_active": true, "kinetic_energy": "F 76%, Cu 19%"}, {"frequency_cm-1": 120, "symmetry": "A (∥ b)", "relative_intensity": 0, "raman_active": true, "kinetic_energy": "F 54%, Cu 41%"}, {"frequency_cm-1": 126, "symmetry": "B (⊥ b)", "relative_intensity": 0, "raman_active": true, "kinetic_energy": "F 84%"}, {"frequency_cm-1": 129, "symmetry": "A (∥ b)", "relative_intensity": 2, "raman_active": true, "kinetic_energy": "F 75%, Cu 18%"}, {"frequency_cm-1": 136, "symmetry": "A (∥ b)", "relative_intensity": 2, "raman_active": true, "kinetic_energy": "F 77%, Cu 19%"}, {"frequency_cm-1": 142, "symmetry": "B (⊥ b)", "relative_intensity": 2, "raman_active": true, "kinetic_energy": "F 79%, Cu 20%"}, {"frequency_cm-1": 153, "symmetry": "B (⊥ b)", "relative_intensity": 0, "raman_active": true, "kinetic_energy": "F 71%, Cu 27%"}, {"frequency_cm-1": 155, "symmetry": "A (∥ b)", "relative_intensity": 1, "raman_active": true, "kinetic_energy": "F 89%"}, {"frequency_cm-1": 159, "symmetry": "B (⊥ b)", "relative_intensity": 2, "raman_active": true, "kinetic_energy": "F 85%"}, {"frequency_cm-1": 163, "symmetry": "A (∥ b)", "relative_intensity": 3, "raman_active": true, "kinetic_energy": "F 81%, Cu 19%"}, {"frequency_cm-1": 170, "symmetry": "B (⊥ b)", "relative_intensity": 41, "raman_active": true, "kinetic_energy": "F 64%, Cu 34%"}, {"frequency_cm-1": 188, "symmetry": "B (⊥ b)", "relative_intensity": 6, "raman_active": true, "kinetic_energy": "F 68%, Cu 32%"}, {"frequency_cm-1": 202, "symmetry": "A (∥ b)", "relative_intensity": 18, "raman_active": true, "kinetic_energy": "F 74%, Cu 26%"}, {"frequency_cm-1": 218, "symmetry": "A (∥ b)", "relative_intensity": 14, "raman_active": true, "kinetic_energy": "F 90%"}, {"frequency_cm-1": 219, "symmetry": "B (⊥ b)", "relative_intensity": 21, "raman_active": true, "kinetic_energy": "F 75%, Cu 25%"}, {"frequency_cm-1": 228, "symmetry": "A (∥ b)", "relative_intensity": 0, "raman_active": true, "kinetic_energy": "F 96%"}, {"frequency_cm-1": 237, "symmetry": "B (⊥ b)", "relative_intensity": 33, "raman_active": true, "kinetic_energy": "F 62%, Cu 37%"}, {"frequency_cm-1": 239, "symmetry": "A (∥ b)", "relative_intensity": 5, "raman_active": true, "kinetic_energy": "F 78%, Cu 22%"}, {"frequency_cm-1": 249, "symmetry": "B (⊥ b)", "relative_intensity": 14, "raman_active": true, "kinetic_energy": "F 88%"}, {"frequency_cm-1": 254, "symmetry": "A (∥ b)", "relative_intensity": 7, "raman_active": true, "kinetic_energy": "F 81%, Cu 19%"}, {"frequency_cm-1": 261, "symmetry": "B (⊥ b)", "relative_intensity": 4, "raman_active": true, "kinetic_energy": "F 90%"}, {"frequency_cm-1": 269, "symmetry": "B (⊥ b)", "relative_intensity": 11, "raman_active": true, "kinetic_energy": "F 88%"}, {"frequency_cm-1": 283, "symmetry": "A (∥ b)", "relative_intensity": 0, "raman_active": true, "kinetic_energy": "F 99%"}, {"frequency_cm-1": 313, "symmetry": "B (⊥ b)", "relative_intensity": 0, "raman_active": true, "kinetic_energy": "F 96%", "motion": "stretches Cu–F"}, {"frequency_cm-1": 371, "symmetry": "B (⊥ b)", "relative_intensity": 27, "raman_active": true, "kinetic_energy": "F 86%", "motion": "stretches Cu–F"}, {"frequency_cm-1": 400, "symmetry": "A (∥ b)", "relative_intensity": 21, "raman_active": true, "kinetic_energy": "F 76%, Cu 24%", "motion": "stretches Cu–F"}, {"frequency_cm-1": 410, "symmetry": "A (∥ b)", "relative_intensity": 15, "raman_active": true, "kinetic_energy": "F 90%", "motion": "stretches Cu–F"}, {"frequency_cm-1": 424, "symmetry": "A (∥ b)", "relative_intensity": 15, "raman_active": true, "kinetic_energy": "F 86%", "motion": "stretches Cu–F"}, {"frequency_cm-1": 453, "symmetry": "B (⊥ b)", "relative_intensity": 9, "raman_active": true, "kinetic_energy": "F 82%, Cu 18%", "motion": "stretches Cu–F"}, {"frequency_cm-1": 460, "symmetry": "B (⊥ b)", "relative_intensity": 100, "raman_active": true, "kinetic_energy": "F 64%, Cu 36%", "motion": "stretches Cu–F"}, {"frequency_cm-1": 461, "symmetry": "A (∥ b)", "relative_intensity": 20, "raman_active": true, "kinetic_energy": "F 79%, Cu 21%", "motion": "stretches Cu–F"}, {"frequency_cm-1": 476, "symmetry": "A (∥ b)", "relative_intensity": 2, "raman_active": true, "kinetic_energy": "F 71%, Cu 29%", "motion": "stretches Cu–F"}, {"frequency_cm-1": 480, "symmetry": "B (⊥ b)", "relative_intensity": 21, "raman_active": true, "kinetic_energy": "F 73%, Cu 27%", "motion": "stretches Cu–F"}]}, "ground_state": {"method": "r²SCAN", "program": "dft", "energy_above_hull_meV_per_atom": 3, "magnetic_order": "ferromagnetic", "kind_of_order_is_decided_in_this_method": false}, "notes_on_the_results": {"notes": ["The Born charges, as means over directions and each element's atoms, are 1.36 for Cs, 1.94 for Cu and −1.13 for F. A line's dipole needn't follow from the mean Born charges, since their principal values run from 1.45 to 2.54 for Cu and from −1.56 to −0.77 for F.", "The remaining notes are on the crystal's structure and ground state.", "The crystal's relaxation began in space group P-1 with 17 atoms in the primitive cell, and didn't keep that symmetry.", "The magnetic order is undecided, since an order that lay near or below parallel spins in rougher runs has no final run on this structure.", "Without a U, the gap in r²SCAN of a compound with moments on an open d shell can be several times too narrow."]}, "run_times": {"this_property": ["r²SCAN finite-difference Γ-point phonons with their ground state (17 atoms, 80 k-points, spin-polarised): 19 min on 16 vCPUs (AMD EPYC).", "r²SCAN single point with Berry-phase polarisation, 103 runs (17 atoms, 150 k-points, spin-polarised): 26 to 74 s each on 16 vCPUs, summing to 71 min.", "HSE06 single point (17 atoms, 36 k-points, spin-polarised): 81 s on 16 vCPUs (AMD EPYC).", "HSE06 DFPT permittivity and Born charges with their ground state (17 atoms, 36 k-points, further k-points of its own for the field's response, spin-polarised): 8.6 min on 32 vCPUs (AMD EPYC).", "Together these used 29 vCPU-hours."]}}